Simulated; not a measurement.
{"material": "amorphous B₆₀Al₄₀ oxide", "family": "silicate glasses and oxynitrides", "design": {"base": "B", "second": "Al", "second_percent": 40, "third": null, "third_percent": 0, "fourth": null, "fourth_percent": 0, "nitrogen": 0}, "nominal_atomic_percent": {"Al": 16.0, "B": 24.0, "O": 60.0}, "method": "One cell of this glass, which learned potentials quenched from the melt and DFT then relaxed. One cell's values scatter about the glass's. Springs kept the hot anions from pairing. So fast a quench leaves more disorder than a real glass has, and the composition may really crystallise or unmix. VASP then calculated the cells in r²SCAN+rVV10 at one k-point, without spin. A cell counts as relaxed if no force is over 0.15 eV/Å. A learned potential proposes how the ions follow a strain or a field, and directions in which it slides are pinned. That can leave one cell's modulus a fifth too high. The moduli are Voigt's averages, an upper bound. Neighbours are counted within 1.32 times the cation's usual distance to its three nearest anions, and their means are over the cations. The mean bond length averages each kind of bond's median. The formation energy is from the elements' crystals and molecules, whose runs had their own cutoff and k-meshes, with no correction. The electrons' responses are plain r²SCAN's. The spectrum is of independent electrons on a finer mesh, with the empty bands raised by HSE06's shift. Tauc's line is fitted where α is 30,000 to 200,000 per cm, and no gap is given where it ends well below the cells' lowest transitions. The index is at 633 nm, from ε∞ in a finite field, with that spectrum's dispersion.", "check_against_measurements": {"summary": "Against measurements on dense films and bulk glasses of oxides and oxynitrides, this method's mean error, and its root-mean-square error in a change, were: density 1% low and 5% (45 cases); Young's modulus 18% low and 21% (29 cases); index 1% high and 3% (34 cases); dielectric constant κ 3% low and 37% (76 cases); Tauc gap 13% low and 23% (31 cases, and 1 with no value). Over amorphous materials of all sorts, they were 1% high and 2% for 50 bond lengths, and 1% high and 13% for 53 coordination numbers. No formation energy or thermal conductivity was compared.", "properties": {"density": {"bar": "met", "least_change_taken_as_resolved": "12%"}, "Young's modulus": {"bar": "missed, with an error in a change of 21% (23% among films), against a bar of 11% and 64% for predicting no change", "least_change_taken_as_resolved": "26%"}, "refractive index": {"bar": "missed, with an error in a change of 4.1% among films, against a bar of 3.5% and 19% for predicting no change", "least_change_taken_as_resolved": "7%"}, "dielectric constant κ": {"bar": "missed, with an error in a change of 37% (45% among films), against a bar of 15% and 90% for predicting no change", "least_change_taken_as_resolved": "57%"}, "Tauc gap": {"bar": "missed, with an error in a change of 23%, against a bar of 9% and 39% for predicting no change", "least_change_taken_as_resolved": "26%"}, "mean bond length": {"bar": "missed, with an error in a change of 2.7% among films, against a bar of 2% and 22% for predicting no change", "least_change_taken_as_resolved": "4%"}, "mean coordination number": {"bar": "missed, with an error in a change of 13% (15% among films), against a bar of 10% and 69% for predicting no change", "least_change_taken_as_resolved": "17%"}}}, "atoms_in_the_cell": {"Al": 16, "B": 24, "O": 60}, "density_g_per_cm3": 2.226, "youngs_modulus_gpa": 55.752, "mean_coordination": 3.6, "mean_bond_length_angstrom": 1.582, "formation_energy_ev_per_atom": -2.757, "static_dielectric_constant": 5.104, "refractive_index": 1.525, "tauc_gap_ev": 6.827, "bulk_modulus_gpa": 37.902, "shear_modulus_gpa": 22.215, "electronic_dielectric_constant": 2.298, "hse06_gap_between_levels_at_gamma_ev": 6.215, "failures": [], "structure_from_the_learned_potential": {"cubic_cell_side_angstrom": 10.699, "positions_angstrom": {"Al": [[5.392, 0.571, 10.123], [2.19, 4.557, 3.463], [5.778, 5.157, 7.485], [4.046, 9.665, 8.235], [2.284, 9.739, 3.055], [9.16, 4.82, 0.588], [5.064, 8.151, 2.696], [4.093, 5.759, 4.558], [8.064, 6.418, 9.385], [0.368, 0.878, 6.717], [3.291, 9.673, 0.649], [3.938, 5.146, 1.052], [1.385, 8.953, 6.884], [3.831, 1.964, 4.104], [6.256, 3.893, 9.968], [6.619, 2.108, 3.56]], "B": [[5.333, 10.688, 2.423], [8.031, 3.633, 6.512], [9.275, 6.051, 3.296], [5.605, 7.981, 7.176], [1.171, 1.024, 1.19], [4.35, 8.559, 5.16], [6.766, 8.951, 9.151], [0.331, 5.438, 9.349], [10.226, 9.964, 8.92], [1.331, 3.345, 8.194], [10.636, 8.125, 2.623], [8.613, 1.473, 5.537], [0.423, 8.532, 0.14], [2.226, 7.004, 10.516], [3.543, 3.964, 9.315], [9.563, 0.828, 10.63], [1.142, 6.358, 5.41], [9.552, 5.211, 5.515], [5.443, 3.554, 5.786], [0.823, 3.525, 1.32], [2.86, 0.032, 5.223], [4.631, 1.363, 6.819], [7.875, 2.497, 0.927], [6.49, 6.112, 1.007]], "O": [[5.983, 7.02, 1.847], [1.303, 4.6, 2.021], [7.723, 1.291, 4.549], [9.508, 0.338, 9.339], [5.419, 3.064, 4.465], [5.042, 8.886, 6.279], [9.07, 4.523, 6.585], [2.1, 0.013, 1.465], [9.879, 7.283, 3.373], [4.697, 7.453, 4.37], [5.125, 2.601, 6.806], [2.752, 8.659, 7.83], [2.675, 3.192, 4.3], [5.696, 5.021, 0.659], [2.575, 0.558, 3.922], [9.211, 5.263, 2.249], [3.481, 8.724, 2.161], [0.497, 4.41, 8.504], [1.76, 10.58, 6.106], [8.738, 5.595, 4.51], [5.808, 9.652, 3.136], [1.446, 2.284, 1.561], [8.249, 2.315, 6.609], [0.828, 2.229, 7.636], [9.716, 5.783, 9.747], [5.133, 1.211, 3.045], [1.85, 8.371, 0.065], [0.976, 7.519, 6.035], [5.522, 8.558, 8.455], [0.221, 5.348, 5.399], [7.772, 8.069, 8.983], [4.763, 4.476, 8.845], [2.291, 5.978, 4.669], [3.954, 0.931, 5.651], [6.692, 10.105, 9.775], [10.497, 3.647, 0.479], [9.834, 0.923, 5.546], [3.269, 9.297, 4.821], [6.003, 6.786, 6.907], [0.056, 0.577, 0.567], [4.958, 10.59, 1.114], [7.926, 3.602, 0.063], [3.291, 3.952, 10.645], [10.5, 8.885, 9.699], [4.643, 4.811, 5.932], [8.507, 1.337, 0.572], [7.07, 5.107, 8.763], [10.445, 8.158, 1.236], [1.359, 6.224, 9.814], [4.776, 0.512, 7.834], [0.037, 9.972, 7.64], [5.762, 2.232, 10.131], [3.395, 6.651, 0.328], [0.802, 8.929, 3.245], [7.716, 6.229, 0.417], [2.682, 3.446, 8.393], [6.764, 4.154, 6.278], [3.832, 5.206, 2.857], [7.283, 2.666, 2.108], [3.799, 10.293, 9.827]]}}, "structure_relaxed_by_dft": {"cubic_cell_side_angstrom": 10.719, "positions_angstrom": {"Al": [[5.399, 0.579, 10.156], [2.196, 4.569, 3.466], [5.787, 5.183, 7.506], [4.055, 9.689, 8.25], [2.288, 9.751, 3.063], [9.186, 4.818, 0.564], [5.078, 8.16, 2.698], [4.096, 5.772, 4.57], [8.093, 6.438, 9.402], [0.371, 0.87, 6.745], [3.29, 9.698, 0.649], [3.962, 5.163, 1.06], [1.391, 8.971, 6.9], [3.83, 1.971, 4.114], [6.272, 3.91, 9.982], [6.614, 2.134, 3.562]], "B": [[5.339, 10.717, 2.432], [8.034, 3.641, 6.537], [9.305, 6.022, 3.283], [5.611, 8.004, 7.19], [1.171, 1.026, 1.188], [4.342, 8.574, 5.164], [6.785, 8.978, 9.181], [0.342, 5.445, 9.366], [10.242, 9.971, 8.946], [1.34, 3.346, 8.209], [10.674, 8.109, 2.63], [8.638, 1.492, 5.542], [0.428, 8.536, 0.143], [2.24, 7.017, 10.538], [3.56, 3.965, 9.343], [9.572, 0.826, 10.648], [1.143, 6.372, 5.427], [9.571, 5.201, 5.521], [5.434, 3.57, 5.809], [0.829, 3.533, 1.313], [2.858, 0.037, 5.227], [4.628, 1.37, 6.831], [7.866, 2.496, 0.916], [6.515, 6.127, 1.008]], "O": [[6.007, 7.034, 1.856], [1.288, 4.604, 2.039], [7.774, 1.356, 4.52], [9.505, 0.317, 9.363], [5.42, 3.08, 4.481], [5.027, 8.897, 6.289], [9.08, 4.53, 6.6], [2.089, 0.003, 1.466], [9.935, 7.241, 3.377], [4.685, 7.47, 4.368], [5.106, 2.615, 6.819], [2.762, 8.679, 7.846], [2.68, 3.205, 4.308], [5.715, 5.036, 0.656], [2.575, 0.562, 3.921], [9.227, 5.245, 2.225], [3.498, 8.755, 2.162], [0.512, 4.422, 8.512], [1.758, 10.598, 6.113], [8.762, 5.554, 4.494], [5.812, 9.669, 3.133], [1.457, 2.291, 1.553], [8.253, 2.319, 6.624], [0.836, 2.227, 7.652], [9.739, 5.792, 9.754], [5.135, 1.212, 3.075], [1.862, 8.386, 0.068], [0.988, 7.536, 6.056], [5.539, 8.597, 8.464], [0.217, 5.366, 5.421], [7.79, 8.092, 9.012], [4.779, 4.486, 8.864], [2.293, 5.988, 4.677], [3.95, 0.938, 5.657], [6.691, 10.126, 9.816], [10.542, 3.666, 0.445], [9.851, 0.915, 5.579], [3.267, 9.319, 4.817], [6.018, 6.809, 6.926], [0.057, 0.596, 0.551], [4.955, 10.643, 1.123], [7.941, 3.609, 0.057], [3.316, 3.966, 10.68], [10.524, 8.892, 9.721], [4.644, 4.838, 5.953], [8.52, 1.344, 0.576], [7.082, 5.131, 8.786], [10.477, 8.158, 1.242], [1.355, 6.238, 9.851], [4.773, 0.513, 7.841], [0.058, 9.994, 7.672], [5.78, 2.243, 10.136], [3.413, 6.661, 0.328], [0.822, 8.915, 3.253], [7.74, 6.243, 0.41], [2.69, 3.44, 8.432], [6.765, 4.163, 6.312], [3.839, 5.216, 2.864], [7.239, 2.657, 2.081], [3.814, 10.307, 9.848]]}}, "run_times": ["melt and quench on the learned potential PET-MAD-S 1.6 (with VASP's single points, to correct its pressure), 6 runs (100 atoms): 3,195 to 3,721 s each on 4 vCPUs (Intel Xeon).", "r²SCAN+rVV10 relaxation in VASP, 6 runs (100 atoms): 214 to 372 s each on 16 vCPUs (AMD EPYC, Intel Xeon).", "r²SCAN response to a field in VASP, 4 runs (100 atoms): 612 to 992 s each on 16 vCPUs (AMD EPYC, Intel Xeon).", "r²SCAN+rVV10 force constants in VASP, 4 runs (100 atoms): 440 to 599 s each on 16 vCPUs (AMD EPYC, Intel Xeon).", "r²SCAN+rVV10 elastic constants in VASP, 6 runs (100 atoms): 553 to 963 s each on 16 vCPUs (AMD EPYC, Intel Xeon).", "HSE06 levels in VASP, 4 runs (100 atoms): 69 to 99 s each on 16 vCPUs (AMD EPYC, Intel Xeon).", "r²SCAN optical spectrum in VASP, 4 runs (100 atoms): 289 to 778 s each on 16 vCPUs (AMD EPYC, Intel Xeon)."]}